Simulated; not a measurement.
{"formula": "MgBi2", "space_group": "I4/mmm", "property": "Bader charges", "method": {"name": "r²SCAN+rVV10, with Bader's analysis of the density", "program": "our DFT code", "known_error": "In our tests on over 100 crystals, our DFT code's and VASP's mean charges of an element differed by 0.01 e in the median, and by about 0.3 e at most, in perchlorates, where our DFT code's match a calculation with all the electrons."}, "notes": ["A Bader charge is not an oxidation state: in a salt it's usually smaller, and in an alloy it also counts how the atoms share the space.", "Our own script averages the atoms' charges, and gives any maximum of the density on a bond between two like atoms of a non-metal or metalloid to those atoms.", "Electrons between the atoms, as in an electride, count as an atom's unless the density has a maximum there.", "The values leave out spin–orbit coupling."], "caution": "The crystal's structure or ground state is in some doubt; see the notes after the results.", "structure": {"cell": {"a": 3.782, "c": 11.992}, "sites": [["Mg", "2a", 0, 0, 0], ["Bi", "4e", 0, 0, 0.3666]], "relaxed_in": "r²SCAN+rVV10", "starting_structure": "a calculated one from the Alexandria database"}, "values": {"mean_charges_e": {"Mg": 1.53, "Bi": -0.77}, "mean_basin_volumes_Å3": {"Mg": 7.3, "Bi": 39.2}}, "ground_state": {"method": "r²SCAN+rVV10", "program": "our DFT code", "energy_above_hull_meV_per_atom": 142, "magnetic_order": "none"}, "notes_on_the_results": {"notes": ["The remaining notes are on the crystal's structure and ground state.", "Another structure of this formula, one from the Materials Project in space group C2/m, lies 31 meV per atom below the crystal."]}, "run_times": {"this_property": ["Our DFT code, r²SCAN+rVV10 single point with Bader charges (3 atoms, 2,700 k-points): 16 s on 4 vCPUs (Intel Xeon)."]}}